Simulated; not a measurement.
{"formula": "PtSb2", "space_group": "Pa-3", "property": "sound speeds, the Debye temperature, and rough estimates of the thermal conductivity", "method": {"name": "Christoffel's equation for sound, starting from the crystal as relaxed in r²SCAN+D4", "program": "dft", "run_in": "r²SCAN+D4", "by_quantity": ["Debye temperature, longitudinal speed of sound, transverse speed of sound: r²SCAN+D4, from the elastic constants"], "in_general": "The elastic constants, from strained cells in the ground state's own method, give the speeds and the Debye temperature. Cahill's model gives the conductivity of a glass, and Slack's formula a rough one for the crystal, with no scattering calculated and the anharmonicity guessed from Poisson's ratio. In our test on 51 measured crystals, with r²SCAN's elastic constants, Slack's was typically off by a factor of 2.6, either way. The ground state's own program gives the stresses. Our own scripts fit the elastic constants to them, and apply the published formulas."}, "structure": {"cell": {"a": 6.481}, "sites": [["Pt", "4a", 0, 0, 0], ["Sb", "8c", 0.3754, 0.3754, 0.3754]], "relaxed_in": "r²SCAN+D4", "starting_structure": "a measured one from the Crystallography Open Database"}, "values": {"longitudinal_sound_speed_of_a_polycrystal_in_km/s": 4.52, "shear_sound_speed_of_a_polycrystal_in_km/s": 2.6, "Debye_mean_of_the_sound_speeds_in_km/s": 2.87, "highest_sound_speed_in_any_direction_in_km/s": 4.86, "lowest_sound_speed_in_any_direction_in_km/s": 2.35, "acoustic_impedance_of_a_polycrystal_in_MRayl": 48.3, "Debye_temperature_from_the_elastic_constants_in_K": 302, "least_lattice_thermal_conductivity_at_300_K_by_Cahill's_model_in_W/(m_K)": 0.63, "lattice_thermal_conductivity_at_300_K_by_Slack's_formula_in_W/(m_K)": null}, "notes_on_the_results": {"notes": ["Sound, from the elastic constants by the DFT code's r²SCAN+D4: in a polycrystal 4.52 km/s lengthwise and 2.60 in shear, from a bulk modulus of 122 GPa, a shear modulus of 72.3 GPa and a density of 10.70 g/cm³. Its acoustic impedance is 48.3 MRayl.", "The three waves' speeds in km/s are 4.86, 2.35 and 2.35 along a. Over all directions they range from 2.35 to 4.86.", "Debye temperature: 302 K, from a mean speed of 2.87 km/s, which is over the single crystal's directions and weights the slowest waves most.", "Cahill's model gives 0.63 W/(m K) at 300 K for the conductivity that its lattice would have as a glass, which is roughly the least that it could have.", "In r²SCAN+D4 it is a metal, whose electrons carry and scatter heat, so Slack's estimate is left out.", "A scan of these strained cells with the program dftd4 found no sharp step in D4."]}, "run_times": {"this_calculation": ["r²SCAN+D4 relaxation in a fixed cell for the elastic constants, 3 runs (12 atoms, 11×11×11 k-mesh): from 26 s (3 steps) to 6.3 min (4 steps) on 16 vCPUs, summing to 13 min.", "dftd4, D4 dispersion coefficients under strain (12 atoms): 2 s on 4 vCPUs (AMD EPYC).", "Together these used 3.4 vCPU-hours."]}}